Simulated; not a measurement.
{"step": "CH3CH(CH)NC(CH3)N* → CH3CH(C)NC(CH3)N* + H*", "face": "Co(0001)", "about": "Part of a network of reactions for the thermal atomic layer deposition of Co on itself. The slab was cut from the crystal at rev-vdW-DF2's lattice (a = 2.478, c = 4.003 Å), and is 6.0 Å thick, with its lowest 50% of atoms held. It's a magnet in rev-vdW-DF2, with up to 1.7 μB on an atom, and the learned potentials that proposed its structures take no spin. In rev-vdW-DF2's tests of this slab with Cl, CO and an adatom, a finer k-mesh than the energies' moved an energy of adsorption by up to 0.02 eV (1.2%), a wider cell (where the site was the same) by 0.01 eV (0.7%), and more held layers by 0.02 eV (0.9%), where the percentages are of those energies' mean size. r²SCAN+rVV10 makes the clean slab a stronger magnet than rev-vdW-DF2 does (1.80 μB an atom against 1.67), and can stand apart on it: counted from CH₄ and H₂, it puts a C atom 0.67 eV higher, against at most 0.13 on the pure metals without spin.", "method": "Plane-wave PAW DFT in our DFT code. rev-vdW-DF2 made the structures and vibrations, from starts that learned potentials proposed, and r²SCAN+rVV10, optB88-vdW and RPBE are single points on those structures. optB88-vdW is close kin to rev-vdW-DF2, so their agreement shows little, and RPBE has no dispersion, so it binds large fragments too weakly. A star marks what is adsorbed. Each fragment is alone in its cell on a clean face, where a film that grows is crowded and rough. Energies are electronic, with no zero-point energy unless they say so. The slab is Co64, with its lowest 32 atoms held, in a cell of 0.85 nm² by 22.5 Å, with a dipole correction. Its k-mesh is 2×2 shifted for structures and 3×3 shifted for energies, which are extrapolated from a Gaussian smearing of 0.2 eV. Each energy had a search for lower electronic states. rev-vdW-DF2's also tested for a magnet, and the other methods have spin only where it found one. Wavenumbers are with the slab held still, so by the reduced mass the stretch of a bond to one of its atoms is too low, by up to about half where that atom is much the lighter. Reactants and products are each at their lowest found, and apart, from runs that aren't among those timed here. Atoms count as bonded within 1.22 times the sum of their covalent radii plus 0.1 Å, and hollows of different stacking aren't told apart.", "search": "The learned potential PET-MAD began 18 scans and 40 guesses with the bonds half made, and refined the lowest, which it also tried at 24 other places. Another learned potential climbed from 32 copies of the lowest tops. DFT tried 4 of the lowest paths, and a lower one may exist. Moves between sites and conformers are taken to be faster than the step. One calculator jumped between all these structures, which is the likely cause of any warning on its trajectory's energy.", "known_errors": ["Against 15 barriers of small molecules on Ru, Rh, Ir and NiAl, derived from measurements (three are those of functionals that match molecular beams, one of them RPBE), the mean absolute error was 0.41 eV (46% of the mean size) in rev-vdW-DF2, 0.50 (55%) in r²SCAN+rVV10, 0.35 (39%) in optB88-vdW and 0.16 (18%) in RPBE. On average rev-vdW-DF2 put the 7 from the gas 0.56 eV (77%) too low, the 5 splittings on the surface 0.29 eV (31%) too low and the 3 recombinations 0.28 eV (22%) too high. In rev-vdW-DF2, 29 differences between them of over 0.2 eV (0.87 on average) were 58% off, and 86% had the right sign. So rev-vdW-DF2 missed our pass mark (0.2 eV and 25%, with differences under 50% off and 85% right in sign). RPBE met it. Trends between faces are barely tested. No measured case had a halogen, a precursor or a large ligand, or was on Mo or a silicide.", "A random 162 steps were searched again on PET-MAD alone, about three times as hard and from another seed. In rev-vdW-DF2 its top was over 0.1 eV lower (about 14% of a typical barrier) in 24, and that much higher in 11. Only 10 of the lower ones were converged saddles that lead to the products, and those were at most 0.5 eV lower.", "As a test of the program alone, VASP made r²SCAN+rVV10 single points on the same structures for 1099 steps of smaller fragments without spin. Its barriers differed from our DFT code's by a mean 0.004 eV (0.6% of their mean size), and by at most 0.03."], "outcome": "The top is a saddle that was converged on DFT's forces, with a negative curvature along its mode. DFT relaxations from its two sides gave the structures before and after it. Those could stop at 0.05 eV/Å, so either may be a shelf and no true minimum.", "top_above_the_reactants_eV": {"rev-vdW-DF2": 0.53, "r²SCAN+rVV10": 0.8, "optB88-vdW": 0.57, "RPBE": 0.62, "range": "0.27 eV, 43% of their mean size (0.27 eV without RPBE)"}, "reaction_energy_eV": {"rev-vdW-DF2": -0.21, "r²SCAN+rVV10": 0.38, "optB88-vdW": -0.24, "RPBE": -0.41, "range": "0.79 eV, 255% of their mean size (0.62 eV without RPBE)", "signs": "differ"}, "rates": {"about": "By transition-state theory, at kT/h over the highest in free energy of the top and the two sides, with no tunnelling, diffusion or count of equivalent paths. Where two fragments meet, a constant is per site, and is to be multiplied by both coverages. The adsorbate's atoms vibrate harmonically on a rigid slab, with imaginary modes and those under 50 cm⁻¹ raised to that, which understates the entropy of what is loosely bound.", "°C": [200, 300, 400], "forward": {"rev-vdW-DF2_zero_point_change_to_the_top_eV": -0.13, "rev-vdW-DF2_prefactor_over_the_top_at_300_°C_per_s": "1.1e+13", "log10_rate_constant_per_s": {"rev-vdW-DF2": [8.7, 9.5, 10.1], "r²SCAN+rVV10": [5.9, 7.2, 8.1], "optB88-vdW": [8.3, 9.2, 9.8], "RPBE": [7.7, 8.7, 9.4], "range": [2.8, 2.3, 2.0], "range_without_RPBE": [2.8, 2.3, 2.0]}}, "backward": {"rev-vdW-DF2_zero_point_change_to_the_top_eV": -0.06, "rev-vdW-DF2_prefactor_over_the_top_at_300_°C_per_s": "8.7e+12", "log10_rate_constant_per_s": {"rev-vdW-DF2": [5.7, 7.0, 8.0], "r²SCAN+rVV10": [9.1, 9.9, 10.4], "optB88-vdW": [4.9, 6.4, 7.4], "RPBE": [2.6, 4.4, 5.8], "range": [6.5, 5.5, 4.6], "range_without_RPBE": [4.2, 3.5, 3.0]}}}, "in_rev-vdW-DF2": {"apart": {"CH3CH(CH)NC(CH3)N*": "C to 3 Co; N to 2 Co; C to 1 Co; N to 3 Co", "CH3CH(C)NC(CH3)N*": "C to 3 Co; N to 3 Co", "H*": "H to 3 Co"}, "along_the_path": {"before": {"eV_against_the_top_on_the_structures_mesh": -0.52, "parting_C1–H2_Å": 1.13, "bonded": "C to 3 Co; N to 2 Co; C to 1 Co; N to 3 Co"}, "top": {"eV_against_the_top_on_the_structures_mesh": 0.0, "parting_C1–H2_Å": 1.69, "bonded": "C to 3 Co; H to 1 Co; N to 1 Co; C to 1 Co; N to 3 Co"}, "after": {"eV_against_the_top_on_the_structures_mesh": -0.59, "parting_C1–H2_Å": 3.04, "bonded": "C to 3 Co; H to 3 Co; N to 1 Co; C to 1 Co; N to 3 Co"}}, "at_the_top": {"bonds_to_the_slab_Å": {"C1–Co(s)": [1.86, 1.88, 1.88], "H2–Co(s)": [1.52], "N9–Co(s)": [1.97], "C10–Co(s)": [2.11], "N15–Co(s)": [1.88, 1.98, 1.98]}, "own_bonds_Å": {"C1–C3": 1.54, "C3–C5": 1.53, "C3–N9": 1.51, "N9–C10": 1.38, "C10–C11": 1.5, "C10–N15": 1.37}, "bader_charge_e": -1.42, "bader_charges_e": {"C1": -0.5, "C3": 0.32, "C5": 0.03, "N9": -1.02, "C10": 0.78, "C11": 0.03, "N15": -1.1}, "work_function_eV": {"clean": 5.21, "with_it": 4.08}, "d_band_centre_of_the_bonded_atoms_when_clean_eV": -1.39, "moment_of_the_cell_μB": {"clean": 106.89, "with_it": 104.41}, "largest_move_of_a_slab_atom_Å": 0.2, "wavenumbers_cm-1": "728i 95 113 133 148 202 216 229 278 287 321 342 408 437 507 523 542 602 623 792 895 926 969 997 1014 1038 1069 1200 1218 1259 1295 1343 1349 1418 1423 1425 1432 1816 2920 2935 2936 2996 3010 3015 3044", "structure_Å": "C1 0.00 0.00 1.19; H2 -1.38 -0.82 1.71; C3 1.00 0.04 2.35; H4 1.03 -0.95 2.84; C5 0.70 1.12 3.40; H6 1.46 1.11 4.19; H7 0.70 2.10 2.91; H8 -0.28 0.94 3.84; N9 2.32 0.32 1.68; C10 3.52 -0.28 2.04; C11 3.62 -1.21 3.22; H12 2.86 -2.00 3.18; H13 4.62 -1.67 3.22; H14 3.49 -0.64 4.16; N15 4.63 0.08 1.34; Co(s) -1.38 -0.75 0.20; Co(s) -0.18 1.45 0.01; Co(s) 1.10 -0.81 -0.10; Co(s) 2.29 1.46 0.07; Co(s) 3.48 -0.82 0.00; Co(s) 4.78 1.45 0.05; Co(s) 6.01 -0.75 0.19"}}, "run_times": ["a search for a fragment's poses with the learned potential PET-MAD (79 atoms): 503 s on 16 vCPUs (AMD EPYC).", "a search for a step's saddles with the learned potential PET-MAD (79 atoms): 395 s on 16 vCPUs (AMD EPYC).", "rev-vdW-DF2 search for a saddle and its ends in our DFT code, with the learned potential PET-MAD choosing the steps, 2 runs (79 atoms): 479 to 2,835 s each on 16 vCPUs (AMD EPYC, Intel Xeon).", "rev-vdW-DF2 relaxation of a slab in our DFT code (64 atoms): 82 s on 16 vCPUs (Intel Xeon).", "rev-vdW-DF2 single point on a slab in our DFT code, with a search for lower electronic states, 3 runs (64 to 79 atoms): 138 to 294 s each on 16 vCPUs (Intel Xeon).", "r²SCAN+rVV10 single point on a slab in our DFT code, with a search for lower electronic states, 2 runs (64 to 79 atoms): 241 to 389 s each on 16 vCPUs (AMD EPYC).", "optB88-vdW single point on a slab in our DFT code, with a search for lower electronic states, 2 runs (64 to 79 atoms): 185 to 277 s each on 16 vCPUs (AMD EPYC, Intel Xeon).", "RPBE single point on a slab in our DFT code, with a search for lower electronic states, 2 runs (64 to 79 atoms): 124 to 130 s each on 16 vCPUs (AMD EPYC).", "searches for saddles and their ends with a learned potential, and not DFT (79 atoms): 24 s on one shared H100.", "rev-vdW-DF2 force constants of an adsorbate by finite differences in our DFT code, 3 runs (79 atoms): 565 to 1,913 s each on 16 vCPUs (AMD EPYC, Intel Xeon)."]}